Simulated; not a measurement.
{"formula": "C12H24CdCl6N4O2", "space_group": "P-1", "property": "band gap", "method": {"name": "HSE06, without phonons or spin–orbit coupling, but for the values that name the coupling", "program": "dft", "known_error": ""}, "notes": ["HSE06's band edges were sought on its k-mesh, at points where the ground state's bands lie at or near their edges, and where its own levels pointed to a narrower gap. So a place that symmetry doesn't fix is usually taken from those bands, and is only rough.", "Coordinates of k are in the reciprocal axes of the conventional cell."], "values": {"band_gap_eV": 3.87, "gap_type": "indirect, but nearly direct", "valence_top_at": "near k = (0.17, −0.37, 0.12)", "conduction_bottom_at": "zone-boundary point k = (0.5, 0.5, 0.5)", "least_direct_gap_eV": 3.89, "least_direct_gap_at": "near k = (0.2, 0.57, 0.25)", "band_gap_with_spin_orbit_eV": 3.86}, "structure": {"cell": {"a": 7.639, "b": 7.713, "c": 9.593, "alpha": 79.98, "beta": 81.28, "gamma": 66.93}, "sites": [["N", "2i", 0.2709, 0.3537, 0.9524], ["N", "2i", 0.3914, 0.8497, 0.4543], ["H", "2i", 0.0307, 0.0049, 0.6348], ["H", "2i", 0.0688, 0.1832, 0.6372], ["H", "2i", 0.1546, 0.5724, 0.6299], ["H", "2i", 0.1515, 0.3581, 0.9109], ["H", "2i", 0.2163, 0.4464, 0.3951], ["H", "2i", 0.2239, 0.4281, 0.0393], ["H", "2i", 0.2642, 0.9616, 0.4833], ["H", "2i", 0.3147, 0.5913, 0.8363], ["H", "2i", 0.3102, 0.8654, 0.2555], ["H", "2i", 0.3482, 0.2138, 0.9869], ["H", "2i", 0.474, 0.6027, 0.1113], ["H", "2i", 0.5243, 0.172, 0.3463], ["Cd", "1a", 0, 0, 0], ["C", "2i", 0.283, 0.4507, 0.6058], ["C", "2i", 0.3161, 0.3816, 0.4757], ["C", "2i", 0.389, 0.4375, 0.8462], ["C", "2i", 0.4168, 0.3656, 0.7058], ["C", "2i", 0.4201, 0.7885, 0.3273], ["C", "2i", 0.4833, 0.2307, 0.4469], ["O", "2i", 0.0699, 0.1005, 0.5711], ["Cl", "2i", 0.0504, 0.1748, 0.1964], ["Cl", "2i", 0.093, 0.6624, 0.1693], ["Cl", "2i", 0.3535, 0.9232, 0.8946]], "relaxed_in": "r²SCAN+rVV10", "starting_structure": "a measured one from the Crystallography Open Database"}, "ground_state": {"method": "r²SCAN+rVV10", "program": "dft", "energy_above_hull_meV_per_atom": 133, "band_gap_eV": 2.95, "magnetic_order": "none"}, "notes_on_the_results": {"notes": ["The gap with spin–orbit coupling is HSE06's, less the 0.01 eV that the coupling takes from the gap in r²SCAN on this structure."]}, "run_times": {"this_property": ["HSE06 single point with band energies (49 atoms, 3×3×3 k-mesh, bands at 9 k-points): 23 s on 32 vCPUs (AMD EPYC).", "r²SCAN single point, 2 runs (49 atoms): 6 s (3×3×3 k-mesh) and 14 s (80 k-points) on 16 vCPUs (AMD EPYC).", "r²SCAN single point with band energies, 2 runs (49 atoms, 3×3×3 k-mesh): 9 s (bands at 38 k-points) and 19 s (bands at 108 k-points) on 16 vCPUs (AMD EPYC).", "r²SCAN+SOC single point with band energies (49 atoms, 3×3×3 k-mesh, with a search for the band edges over many further k-points): 61 s on 16 vCPUs (Intel Xeon).", "Together these used 41 vCPU-minutes.", "Of these, the runs added for a study of the band edges with spin–orbit coupling (methods run: r²SCAN, r²SCAN+SOC) used 29 vCPU-minutes.", "A calculation may also rest on runs that weren't added for it."]}}